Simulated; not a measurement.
{"formula": "Sc3Cu2Al7", "space_group": "R-3m", "property": "relaxed structure and formation energy", "method": {"name": "r²SCAN", "program": "dft", "known_error": "On alloys and other crystals with few anions or none in our tests, it missed measured formation enthalpies by 0.05 eV per atom and volumes by 1.5% on average. Its competing phases and elements may have used any of our builds. Put on one zero, their energies agreed within 0.13 meV per atom in nine of ten, but about one magnetic run in fifty ended in another state."}, "notes": ["A learned potential took the relaxation's first steps, and DFT finished it. No distortion of lower symmetry was looked for, except any that an order of spins or orbitals brings, so the crystal may be unstable against one.", "The hull is built from a list of measured and predicted phases of these elements, in the same method. Most of those were relaxed by a learned potential and then loosely by DFT, which in a few left the potential's cell as it was.", "In our tests the cohesive energies of 22 transition metals missed by 0.4 eV per atom on average, and a compound carries its elements' errors in proportion.", "The states at the Fermi level are averaged over about 0.1 eV.", "A label such as Sc1 counts that element's sites, in the structure's order.", "The formation energy is relative to hcp Sc (ferromagnetic in r²SCAN, unlike the real metal; the moments lower that metal by about 40 meV per Sc atom), fcc Cu and fcc Al.", "Our list of phases has no other structure of this formula, so none was compared."], "values": {"formation_energy_eV_per_atom": -0.463, "energy_above_hull_meV_per_atom": 16, "cohesive_energy_eV_per_atom": 4.21, "band_gap_eV": 0.0, "states_at_fermi_level_per_eV_per_atom": 0.43, "unenhanced_sommerfeld_coefficient_mJ_per_K2_per_mol_of_atoms": 1.0, "density_g_per_cm3": 3.72, "volume_Å3_per_atom": 16.75, "magnetic_order": "none", "dimensions_of_bonding": 3, "is_polar": false, "nearest_neighbours_Å": {"Cu–Al": 2.49, "Al–Al": 2.61, "Sc–Cu": 3.07, "Sc–Al": 3.08}, "neighbours": {"Sc1": "6 Cu at 3.07 Å, 12 Al at 3.31 Å and 2 Sc at 3.53 Å", "Sc2": "12 Al (6 at 3.08 and 6 at 3.12 Å) and 4 Sc (3 at 3.28 and 1 at 3.53 Å)", "Cu": "6 Al (3 at 2.49 and 3 at 2.51 Å), 3 Sc at 3.07 Å and 3 Cu at 3.07 Å", "Al1": "6 Al at 2.65 Å and 6 Sc at 3.12 Å [icosahedron]", "Al2": "2 Cu at 2.49 and 2.51 Å, 5 Al (2 at 2.61, 1 at 2.65 and 2 at 2.70 Å) and 5 Sc (2 at 3.08, 1 at 3.12 and 2 at 3.31 Å) [icosahedron]"}, "lowest_mixture_of_other_formulas": [{"formula": "ScCuAl2", "space_group": "Cmcm", "share_of_atoms": 0.667, "formation_energy_eV_per_atom": -0.478, "structure_is_from": "Alexandria"}, {"formula": "ScAl3", "space_group": "Pm-3m", "share_of_atoms": 0.333, "formation_energy_eV_per_atom": -0.481, "structure_is_from": "the Materials Project"}], "energy_above_that_mixture_meV_per_atom": 16}, "structure": {"cell": {"a": 5.309, "c": 24.702}, "sites": [["Sc", "3a", 0, 0, 0], ["Sc", "6c", 0, 0, 0.143], ["Cu", "6c", 0, 0, 0.3348], ["Al", "3b", 0, 0, 0.5], ["Al", "18h", 0.1638, 0.8362, 0.2535]], "relaxed_in": "r²SCAN", "before_relaxation": {"source": "a calculated one from the Alexandria database", "space_group": "R-3m", "cell": {"a": 5.338, "c": 24.863}, "sites": [["Sc", "3a", 0, 0, 0], ["Sc", "6c", 0, 0, 0.1432], ["Cu", "6c", 0, 0, 0.3349], ["Al", "3b", 0, 0, 0.5], ["Al", "18h", 0.1635, 0.8365, 0.253]]}}, "notes_on_the_results": {"notes": ["The relaxed crystal is itself among the listed phases, one built by analogy with a form of Y₃Cu₂Al₇.", "No lower state came from starting with parallel or opposed spins."]}, "run_times": {"relaxation_and_ground_state": ["The learned potential PET-MAD, first guess at the structure, which DFT may not use (12 atoms): 15 s on 4 vCPUs (AMD EPYC).", "r²SCAN single point, 9 runs (12 atoms): from 7 s (196 k-points, light settings) to 18 s (196 k-points, spin-polarised, light settings) on 4 vCPUs (AMD EPYC), summing to 1.7 min.", "r²SCAN single point, 3 runs (24 atoms, spin-polarised, light settings): from 8 s (98 k-points) to 13 s (100 k-points) on 16 vCPUs (AMD EPYC), summing to 33 s.", "r²SCAN relaxation (12 atoms, 196 k-points, 5 steps): 8 s on 16 vCPUs (AMD EPYC).", "r²SCAN single point with band energies (12 atoms, 256 k-points, bands at 150 k-points): 8 s on 16 vCPUs (AMD EPYC).", "Together these used 21 vCPU-minutes."]}}